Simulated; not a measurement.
{"formula": "BiMnO2Cl", "space_group": "P2_1/m", "property": "refractive index and optical absorption", "method": {"name": "r²SCAN+U+rVV10 by independent particles, moved to HSE06's gap, without excitons, local fields, phonons or spin–orbit coupling", "program": "dft", "known_error": "We have no test on magnets, and in our tests on 54 other crystals with direct gaps over 1.2 eV, it missed the refractive index measured below the gap by 3% on average."}, "notes": ["In a magnet one shift for all transitions is crude, and those within an ion's own shell, which colour many such crystals, are missing. Its magnetic order, with its orbitals, has less symmetry than the given structure, and so adds to any difference between polarisations. Domains, or warmth, would average that part out. Local fields would lower the index and the absorption most for light polarised perpendicular to its layers. In our tests on four layered semiconductors, that index less the one within the layers was 0.2 to 0.6 too high, so a large birefringence may be half the real one, and a small one many times too small or of the wrong sign. If p, d or f levels of Bi form a band edge, spin–orbit coupling mixes them, which can brighten a weak or forbidden transition, though not one that parity forbids, and can shrink the spread between polarisations.", "Spin–orbit coupling, which is left out, narrows the band gap by an estimated 0.22 eV, and may move the onsets by as much.", "The onsets share the error of HSE06's gap. In our tests on 44 magnetic insulators of 3d metals, HSE06 missed the measured gap, mostly an edge of absorption, by 0.7 eV on average, and was usually too wide.", "The remaining notes are on the crystal's structure and ground state.", "In our tests on oxides, the gap in r²SCAN with a U missed measured ones by 0.5 eV on average, and was about as often too wide as too narrow.", "With spin–orbit coupling a gap in r²SCAN+U+rVV10 is usually too narrow, so it needn't be nearer the real one than the gap without.", "r²SCAN+U+rVV10 can choose the wrong magnetic order, or give one to a crystal that really has none."], "caution": "The crystal's structure or ground state is in some doubt; see the notes after the results.", "structure": {"cell": {"a": 5.918, "b": 4.069, "c": 7.438, "beta": 81.51}, "sites": [["Bi", "2e", 0.2022, 0.25, 0.1025], ["Mn", "2e", 0.1301, 0.25, 0.6083], ["O", "2e", -0.0042, 0.25, 0.3607], ["O", "2e", 0.9623, 0.25, 0.8963], ["Cl", "2e", 0.5181, 0.25, 0.6895]], "relaxed_in": "r²SCAN+U+rVV10 (U = 1.7 eV on Mn)", "starting_structure": "a calculated one from the Alexandria database"}, "values": {"refractive_index_at_long_wavelengths": 2.09, "electronic_permittivity": 4.36, "refractive_index_at_589_nm": 2.15, "refractive_index_at_589_nm_by_polarisation": {"nearly perpendicular to the bc plane": 2.1, "along b": 2.16, "at 7° from c": 2.19}, "birefringence_at_long_wavelengths": 0.081, "birefringence_at_589_nm": 0.093, "abbe_number": 24, "onset_of_direct_absorption_at_1_per_μm_eV": 3.97, "onset_above_band_gap_eV": 0.14, "onset_of_direct_absorption_at_10_per_μm_eV": 4.72, "direct_absorption_at_589_nm_per_μm": 0, "efficiency_of_an_ideal_solar_cell_0.5_μm_thick_by_direct_absorption_percent": 0.0}, "ground_state": {"method": "r²SCAN+U+rVV10", "program": "dft", "energy_above_hull_meV_per_atom": 29, "magnetic_order": "antiferromagnetic"}, "notes_on_the_results": {"notes": ["Every transition is moved up by 0.83 eV, which makes the least direct gap 3.87 eV, as in HSE06. The band gap in HSE06 is 3.83 eV, and without phonons nothing is absorbed between the two.", "The transition across r²SCAN+U+rVV10's least direct gap is forbidden or nearly so: its Kane energy 2|p|²/m is under 0.01 eV. The first transition at that point whose mean Kane energy is 1 eV or more lies 2.14 eV higher.", "Some polarisation reaches 1 per μm at 3.93 eV, and at 4.20 eV all of them do, a spread of 0.27 eV. The first polarisation lies at 23° from c and the last at 25° from a, 87° apart.", "Up to 11 eV, the mean ε₂, smoothed by 0.1 eV, has a peak of 6.1 at 7.6 eV.", "The remaining notes are on the crystal's structure and ground state.", "The crystal's relaxation moved far from the starting structure.", "In its magnetic order, a distortion strains the crystal by up to 0.2% and shifts atoms by up to 0.01 Å, which is averaged out in the structure that is given."]}, "run_times": {"this_property": ["HSE06 single point with band energies (20 atoms, 24 k-points, bands at 8 k-points, spin-polarised): 91 s on 16 vCPUs (Intel Xeon).", "r²SCAN+U+rVV10 single point with independent-particle optics (20 atoms, 105 k-points, 189 bands, k·p interpolation between the k-points, spin-polarised): 2.6 min on 16 vCPUs (Intel Xeon).", "r²SCAN+U+rVV10 single point with independent-particle optics (20 atoms, 105 k-points, 1 k-point for the optics, 55 empty bands, spin-polarised): 71 s on 16 vCPUs (Intel Xeon).", "Together these used 85 vCPU-minutes."]}}